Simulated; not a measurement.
{"formula": "PrMgPt", "space_group": "P-62m", "property": "surface energy and work function", "of": {"face": "(0 0 0 1)", "terminations": ["Pr3Pt, with Mg3Pt2 at 2.07 Å beneath it as cut", "Mg3Pt2, with Pr3Pt at 2.07 Å beneath it as cut"]}, "method": {"name": "r²SCAN on a slab", "program": "our DFT code", "known_error": "In our r²SCAN tests, work functions were 0.2 eV too low on average and up to 0.7 (37 faces of 16 crystals), and five elements' mean surface energies within 21% of measurement; compounds' are untested."}, "notes": ["The surface stress is rough: in our test on one face of a metal, it went from 0.8 to 1.9 N/m with the mesh and the thickness.", "The cut breaks 18.0 Pr–Mg (3.36 to 3.43 Å), 12.0 Pr–Pt (3.08 Å) and 6.0 Mg–Pt (2.74 Å) bonds per nm², for the two new faces together.", "The slab's two sides differ, so its energy and stress are their means, and any pair of numbers is in the order of the terminations.", "The slab is bare and stoichiometric. A learned potential (PET-OMat) chose its cut and starting positions, from which r²SCAN relaxed it, with its middle held. A reconstruction may have been missed, and no other thickness was tried.", "The values leave out spin–orbit coupling.", "The remaining notes are on the crystal's structure and ground state.", "Pr is calculated as trivalent, with its 4f electrons held in the core, so their moment and levels are left out. Its PAW file is pslibrary's, regenerated with an added f projector that was set by agreement with VASP.", "The ground state's values with spin–orbit coupling are our DFT code's without it, plus the changes that VASP finds in r²SCAN, since our DFT code can't add it with our PAW files that hold 4f electrons in the core."], "structure": {"cell": {"a": 7.602, "c": 4.132}, "sites": [["Pr", "3f", 0.4136, 0, 0], ["Mg", "3g", 0.7626, 0, 0.5], ["Pt", "1a", 0, 0, 0], ["Pt", "2d", "1/3", "2/3", 0.5]], "relaxed_in": "r²SCAN", "starting_structure": "a measured one from the Crystallography Open Database", "slab": {"atoms": 27, "thickness_A": 12.4, "surface_cell": {"a": 7.6, "b": 7.6, "gamma": 120.0}}}, "values": {"mean_surface_energy_J_per_m2": 1.12, "work_function_eV": [2.96, 3.52], "mean_tensile_surface_stress_averaged_over_directions_N_per_m": 1.0, "outer_atoms_move_out_from_slab_middle_A": [{"Pr": -0.1, "Pt": -0.2}, {"Mg": 0.07, "Pt": -0.23}]}, "ground_state": {"method": "r²SCAN", "program": "our DFT code", "energy_above_hull_meV_per_atom": 0, "magnetic_order_without_4f_moments": "none"}, "run_times": {"this_property": ["The learned potential PET-OMat, first guess at the structure, which DFT may not use (9 atoms): 8 s on 4 vCPUs (AMD EPYC).", "The learned potential PET-OMat, screening and relaxations of candidate slabs, 3 runs (at most 112 atoms): from 17 s (1 face) to 2.0 min (10 faces) on 16 vCPUs, summing to 2.9 min.", "Our DFT code, r²SCAN relaxation in a fixed cell, 4 runs (cell with vacuum): from 32 s (27 atoms, 25 k-points, 4 steps) to 5.2 min (54 atoms, 18 k-points, 5 steps) on 16 vCPUs (Intel Xeon), summing to 7.3 min.", "Our DFT code, r²SCAN single point, 5 runs: from 44 s (27 atoms, 64 k-points, cell with vacuum) to 4.1 min (54 atoms, 42 k-points, cell with vacuum) on 16 vCPUs (Intel Xeon), summing to 8.5 min.", "Our DFT code, r²SCAN single point, 3 runs (9 atoms): from 51 s (1,024 k-points) to 2.9 min (1,260 k-points) on 4 vCPUs (Intel Xeon), summing to 6.0 min.", "Together these used 5.4 vCPU-hours.", "These runs were for 4 cuts of its faces together."]}}